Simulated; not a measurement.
{"formula": "SrNi2GeN", "space_group": "Cmcm", "property": "orbital make-up of the electronic states", "method": {"name": "r²SCAN, with Löwdin's projections of the states", "program": "our DFT code", "known_error": "In our tests on 61 crystals, our DFT code and VASP agreed within 0.05 eV on a centre and 1 point on a share nine times in ten, but another choice of orbitals often changes a share by 10 to 60% of itself, and typically moves a centre by 0.1 eV, or by 0.3 for an early metal's d and 0.7 for a metal's p."}, "notes": ["Our DFT code projects the states on free atoms' orbitals, made orthogonal by Löwdin's method, and our own script averages over energy, so counts and shares are approximate.", "A shell's centre is the mean energy of the middle 80% of its filled states, over all its element's atoms, and its marks are the means around their 10% and 90% points. Its count includes its share of the bonds, so a formally empty shell has one too.", "What a shell has below the lowest energy that is counted, as in the 2s bands of N, O and F, is left out, so its count can be short.", "Energies are from the Fermi level, and states are counted down to −12 eV, or −17 for Ge 4s. A shell may have gaps between its marks, so its centre is a mean and needn't be a level. Weight in a distant band can pull a mark far out, and the centre too.", "Densities of states are of both spins, and are converged to about 5%, except beside narrow peaks and in dips. Those at the Fermi level are averaged over about 0.1 eV, so beside a steep edge they take in its tail.", "The rest of the states lies in shells that aren't named, such as most elements' outer s, or in no orbital, as between the atoms. Most metals' empty p shells aren't projected on, so their neighbours' counts and shares take in part of that weight.", "The empty d shell of Sr is projected on for the shares, and not for the counts.", "The d shell of Sr is wide enough to take in part of the neighbours' states, so its weight at the Fermi level can be too high.", "The remaining notes are on the crystal's structure and ground state.", "r²SCAN can give a metal moments that are too large, or that the real one lacks, and can choose the wrong order."], "caution": "The crystal's structure or ground state is in some doubt; see the notes after the results.", "structure": {"cell": {"a": 3.849, "b": 11.126, "c": 6.846}, "sites": [["Sr", "4c", 0, 0.4535, 0.25], ["Ni", "8f", 0, 0.1585, 0.0582], ["Ge", "4c", 0, 0.7299, 0.25], ["N", "4a", 0, 0, 0]], "relaxed_in": "r²SCAN", "starting_structure": "a calculated one from the Alexandria database"}, "values": {"filled_shells": {"Ni 3d": {"electrons_per_atom": 8.7, "centre_eV": -2.41, "lower_mark_eV": -4.3, "upper_mark_eV": -1.0}, "Ge 4s": {"electrons_per_atom": 1.6, "centre_eV": -9.32, "lower_mark_eV": -10.3, "upper_mark_eV": -5.1}, "Ge 4p": {"electrons_per_atom": 3.3, "centre_eV": -3.45, "lower_mark_eV": -5.3, "upper_mark_eV": -1.1}, "N 2p": {"electrons_per_atom": 4.4, "centre_eV": -3.83, "lower_mark_eV": -5.8, "upper_mark_eV": -0.8}}, "states_at_the_fermi_level_per_eV_per_atom": 0.48, "mean_states_per_eV_per_atom_in_ranges_from_the_fermi_level": {"−1.5 to 0 eV": 0.69, "−0.3 to 0 eV": 0.41, "0 to 0.3 eV": 0.59, "0 to 1.5 eV": 0.5}, "shares_at_the_fermi_level_percent": {"Ni 3d": 52, "N 2p": 19, "Ge 4p": 14, "Sr 4d": 8, "Ge 4s": 2, "the rest": 4}, "states_at_the_fermi_level_per_eV_per_atom_of_its_element": {"Sr 4d": 0.2, "Ni 3d": 0.62, "Ge 4s": 0.041, "Ge 4p": 0.34, "N 2p": 0.47}}, "ground_state": {"method": "r²SCAN", "program": "our DFT code", "energy_above_hull_meV_per_atom": 101, "magnetic_order": "ferromagnetic", "kind_of_order_is_decided_in_this_method": false}, "notes_on_the_results": {"notes": ["Within 1.5 eV of the Fermi level the density of states, per eV and atom and averaged over about 0.1 eV, is highest (1.21) at −1.45 eV. Within 1.5 eV of the Fermi level it is lowest (0.30) at the upper end of that range.", "The remaining notes are on the crystal's structure and ground state.", "The magnetic order is undecided, since the lowest states are too close to rank with confidence."]}, "run_times": {"this_property": ["Our DFT code, r²SCAN single point with density of states, 2 runs (10 atoms, 500 k-points, 3,240-point k-mesh for the density of states, spin-polarised): 2.4 to 2.8 min each on 16 vCPUs (Intel Xeon).", "Of these, the runs added for the analysis of the shells (methods run: r²SCAN) used 44 vCPU-minutes.", "Of these, the runs added for the analysis of the Fermi level (methods run: r²SCAN) used 39 vCPU-minutes.", "A calculation may also rest on runs that weren't added for it."]}}